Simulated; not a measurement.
{"material": "amorphous In₀.₆Pr₀.₄O₁.₅ on 4H-SiC", "family": "amorphous insulators on GaN and silicon carbide", "design": {"channel": "4H-SiC", "host": "In", "guest": "Pr", "share": 0.4, "nitrogen": 0}, "what": "one cell of amorphous In₀.₆Pr₀.₄O₁.₅", "formula": "In25Pr17O63", "method": "Quenched from the melt with the learned potential PET-MAD, which also gave the vibrations, and relaxed with its cell in r²SCAN (our DFT code). The gap with vibrations is from one snapshot, so its difference from the gap at rest is noisy. A gap is at Γ. It passes over one filled level for every 20 anions, and up to as many empty ones that are spread over fewer than ten atoms. The optical permittivity is from r²SCAN in VASP.", "check_against_measurements": {"summary": "Barriers for holes were compared with 18 photoemission values from three groups, mostly of simple oxides on GaN. A change of insulator within one group's values was 0.63 eV off, against 1.03 eV for predicting no change, but among the metal oxides alone it was hardly better than predicting no change. Barriers for electrons failed the same check (1.6 eV off, no better than no change), and oxynitrides, the interface's own dipole and the other properties are unchecked.", "properties": {"barrier for holes": {"bar": "missed, with an error in a change of 0.63 eV, where 0.5 was allowed and predicting no change gives 1.03", "least_change_taken_as_resolved": "0.65 eV"}}, "failed": {"barrier for electrons": "an error in a change of 1.63 eV, against a bar of 0.50 and 1.60 for predicting no change"}}, "known_limit": "Against 12 measured cases on GaN and SiC, ten of this method's conduction edges were within about 0.8 eV, as often high as low. MgO's was about 3 eV too low, and that of an oxide of Al and Ti 1.5 eV too high. So a change in the barrier for electrons between insulators was no better than predicting none. Where our DFT code holds a lanthanide's 4f shell in the core, it uses pslibrary's PAW files with an added f projector. That projector was set by agreement with VASP, so a repeat in VASP isn't wholly independent.", "caveats": ["The learned potential treated Pr as La. DFT has Pr with its 4f shell in the core, so the edges leave out any 4f levels.", "By our own rule, a cell is partly crystallised if its cations' strongest Bragg peak is over half a perfect crystal's. Glassy ones have 0.15 to 0.4 of it, and some lie between.", "The hybrid's gaps of these glasses can miss those of real films by about 2 eV either way. Silica's is 9.9 eV against a measured 8.9 (Afanas'ev and Stesmans, 2000), and MgO's barriers on GaN are 2.3 eV for holes and 0.1 for electrons, against a measured 1.2 and 2.8 (Supardan and colleagues, 2019)."], "quench_ps": 14.1, "partly_crystallised": false, "density_g_cm3": 6.687, "optical_permittivity_zz": 4.312, "gap_ev": {"r2scan": 2.227, "hse06": 3.163, "dielectric_dependent_pbe0": 3.729, "dielectric_dependent_pbe0_with_vibrations": 3.499}, "cations": {"In": {"anions_around": 5.44, "median_bond_angstrom": 2.151}, "Pr": {"anions_around": 6.824, "median_bond_angstrom": 2.47}}, "largest_force_left_ev_angstrom": 0.021, "structure_from_learned_potential": {"lattice_angstrom": [[11.671, 0.0, 0.0], [0.0, 11.671, 0.0], [0.0, 0.0, 11.671]], "sites_fractional": [["O", 0.9349, 0.5977, 0.9862], ["O", 0.2694, 0.7539, 0.3386], ["O", 0.571, 0.7778, 0.2204], ["O", 0.2481, 0.3771, 0.9478], ["O", 0.7691, 0.3769, 0.072], ["O", 0.397, 0.2758, 0.3148], ["Pr", 0.6433, 0.8322, 0.5322], ["Pr", 0.1284, 0.537, 0.9488], ["In", 0.7727, 0.0837, 0.7237], ["O", 0.2816, 0.1736, 0.7803], ["In", 0.912, 0.3016, 0.9746], ["O", 0.2515, 0.6308, 0.8138], ["O", 0.3821, 0.8534, 0.0902], ["Pr", 0.9317, 0.583, 0.4483], ["Pr", 0.4824, 0.6363, 0.0799], ["O", 0.1586, 0.0315, 0.9663], ["In", 0.3577, 0.8817, 0.589], ["Pr", 0.327, 0.3916, 0.1478], ["O", 0.0418, 0.5093, 0.7725], ["O", 0.29, 0.5817, 0.084], ["In", 0.9846, 0.2547, 0.233], ["In", 0.4168, 0.6575, 0.74], ["In", 0.7865, 0.0564, 0.0366], ["O", 0.7882, 0.9363, 0.1897], ["O", 0.6306, 0.1583, 0.7985], ["O", 0.9488, 0.3118, 0.4021], ["In", 0.7716, 0.3329, 0.4641], ["O", 0.7597, 0.748, 0.9211], ["O", 0.4751, 0.7257, 0.8977], ["O", 0.598, 0.6306, 0.4943], ["In", 0.9493, 0.7755, 0.9441], ["O", 0.1148, 0.7733, 0.0247], ["O", 0.9503, 0.0233, 0.7166], ["O", 0.8359, 0.1466, 0.8888], ["Pr", 0.6245, 0.3646, 0.2111], ["O", 0.4662, 0.3085, 0.8012], ["In", 0.8709, 0.5168, 0.1406], ["O", 0.3429, 0.1813, 0.0798], ["O", 0.0072, 0.3913, 0.1039], ["In", 0.7123, 0.7981, 0.0963], ["O", 0.9871, 0.9464, 0.4929], ["O", 0.0912, 0.2024, 0.5727], ["O", 0.9412, 0.1559, 0.0885], ["Pr", 0.1839, 0.3495, 0.4279], ["In", 0.5994, 0.8524, 0.8373], ["In", 0.6167, 0.499, 0.6139], ["In", 0.4043, 0.8679, 0.2752], ["O", 0.6497, 0.9361, 0.993], ["O", 0.481, 0.0378, 0.2764], ["O", 0.9856, 0.5738, 0.2653], ["Pr", 0.4843, 0.0331, 0.0577], ["O", 0.501, 0.8057, 0.683], ["In", 0.8727, 0.895, 0.3528], ["Pr", 0.9746, 0.3427, 0.6829], ["O", 0.9974, 0.7449, 0.7717], ["O", 0.4618, 0.8302, 0.4438], ["O", 0.1632, 0.2421, 0.2514], ["O", 0.7069, 0.9188, 0.7077], ["O", 0.5081, 0.5386, 0.2711], ["O", 0.7259, 0.6261, 0.1471], ["O", 0.0549, 0.245, 0.8646], ["O", 0.9273, 0.9441, 0.9875], ["In", 0.0054, 0.0689, 0.8756], ["In", 0.2196, 0.2016, 0.9464], ["O", 0.4284, 0.0543, 0.6121], ["O", 0.2503, 0.9897, 0.4827], ["O", 0.237, 0.9726, 0.2483], ["O", 0.7957, 0.7369, 0.4037], ["Pr", 0.0598, 0.9845, 0.1481], ["O", 0.062, 0.7376, 0.5344], ["In", 0.4611, 0.1241, 0.7723], ["Pr", 0.4905, 0.2004, 0.4771], ["O", 0.438, 0.9758, 0.8718], ["Pr", 0.3119, 0.3805, 0.7349], ["O", 0.4302, 0.5147, 0.6347], ["O", 0.7607, 0.4711, 0.3334], ["O", 0.0269, 0.8299, 0.2784], ["Pr", 0.1524, 0.6626, 0.2107], ["Pr", 0.39, 0.6121, 0.4353], ["O", 0.6533, 0.1458, 0.1203], ["O", 0.2037, 0.9288, 0.709], ["In", 0.2315, 0.1029, 0.6231], ["O", 0.6065, 0.3437, 0.5398], ["In", 0.1434, 0.8701, 0.4101], ["O", 0.2523, 0.5027, 0.319], ["O", 0.3187, 0.2731, 0.5594], ["O", 0.8376, 0.3879, 0.8341], ["O", 0.7295, 0.9824, 0.4264], ["O", 0.1029, 0.4833, 0.5543], ["In", 0.6683, 0.0607, 0.2814], ["In", 0.0322, 0.8776, 0.6562], ["Pr", 0.833, 0.5844, 0.8013], ["In", 0.6618, 0.6322, 0.3202], ["O", 0.511, 0.4262, 0.0536], ["In", 0.9561, 0.1247, 0.4833], ["Pr", 0.634, 0.3506, 0.892], ["O", 0.9558, 0.0824, 0.3095], ["O", 0.6691, 0.2238, 0.3547], ["O", 0.8205, 0.4747, 0.5907], ["Pr", 0.2745, 0.8472, 0.915], ["In", 0.3081, 0.1319, 0.2558], ["O", 0.8299, 0.1998, 0.5896], ["In", 0.1377, 0.6305, 0.6633], ["O", 0.2964, 0.7076, 0.5976], ["O", 0.6395, 0.5298, 0.7855]]}, "structure_after_r2scan": {"lattice_angstrom": [[11.406, -0.04, 0.144], [-0.04, 11.588, 0.063], [0.144, 0.063, 11.79]], "sites_fractional": [["O", 0.9344, 0.5991, 0.9806], ["O", 0.2713, 0.7777, 0.3548], ["O", 0.5794, 0.7797, 0.2253], ["O", 0.2521, 0.373, 0.9491], ["O", 0.7704, 0.3747, 0.0779], ["O", 0.4187, 0.2819, 0.2918], ["Pr", 0.6501, 0.826, 0.5361], ["Pr", 0.1314, 0.5308, 0.9576], ["In", 0.7664, 0.0858, 0.7316], ["O", 0.2781, 0.1684, 0.7728], ["In", 0.9122, 0.3036, 0.9729], ["O", 0.2703, 0.5953, 0.8128], ["O", 0.3889, 0.8444, 0.0978], ["Pr", 0.9199, 0.5732, 0.4561], ["Pr", 0.4858, 0.6392, 0.0939], ["O", 0.1627, 0.0234, 0.9582], ["In", 0.3619, 0.8668, 0.5969], ["Pr", 0.3203, 0.3946, 0.1481], ["O", 0.0371, 0.5067, 0.7837], ["O", 0.2851, 0.5903, 0.0879], ["In", 0.9889, 0.2539, 0.2293], ["In", 0.4486, 0.6297, 0.7639], ["In", 0.7853, 0.0581, 0.0281], ["O", 0.804, 0.9336, 0.1852], ["O", 0.6216, 0.1413, 0.8365], ["O", 0.9493, 0.3091, 0.3992], ["In", 0.7679, 0.3217, 0.4608], ["O", 0.7704, 0.7495, 0.9083], ["O", 0.4805, 0.7226, 0.911], ["O", 0.5998, 0.6264, 0.4968], ["In", 0.9626, 0.7754, 0.9401], ["O", 0.1096, 0.7774, 0.051], ["O", 0.9457, 0.013, 0.7142], ["O", 0.8423, 0.1499, 0.8829], ["Pr", 0.6179, 0.364, 0.2182], ["O", 0.4741, 0.3105, 0.7848], ["In", 0.8748, 0.5173, 0.1404], ["O", 0.3451, 0.1834, 0.074], ["O", 0.0148, 0.3946, 0.0956], ["In", 0.7234, 0.7975, 0.0917], ["O", 0.9911, 0.9389, 0.4904], ["O", 0.0816, 0.2084, 0.5789], ["O", 0.9421, 0.1564, 0.0878], ["Pr", 0.175, 0.3512, 0.4306], ["In", 0.5937, 0.8563, 0.8401], ["In", 0.6113, 0.4837, 0.609], ["In", 0.4172, 0.8665, 0.2786], ["O", 0.6502, 0.9301, 0.9954], ["O", 0.4833, 0.0365, 0.2721], ["O", 0.9841, 0.5768, 0.2669], ["Pr", 0.4804, 0.0326, 0.0548], ["O", 0.4978, 0.7888, 0.6894], ["In", 0.8785, 0.889, 0.3529], ["Pr", 0.9656, 0.3431, 0.6845], ["O", 0.0894, 0.7852, 0.8046], ["O", 0.4685, 0.8338, 0.4523], ["O", 0.1706, 0.2677, 0.2439], ["O", 0.6947, 0.9248, 0.7051], ["O", 0.5066, 0.5412, 0.2765], ["O", 0.7264, 0.6265, 0.1446], ["O", 0.0573, 0.2473, 0.8594], ["O", 0.9254, 0.9443, 0.9762], ["In", 0.012, 0.0665, 0.8635], ["In", 0.222, 0.1975, 0.9431], ["O", 0.4265, 0.0489, 0.6092], ["O", 0.2597, 0.0907, 0.425], ["O", 0.2332, 0.9789, 0.2261], ["O", 0.7969, 0.7334, 0.4064], ["Pr", 0.0505, 0.975, 0.1381], ["O", 0.9571, 0.6963, 0.6264], ["In", 0.4587, 0.1215, 0.7687], ["Pr", 0.4799, 0.1917, 0.4597], ["O", 0.4291, 0.9672, 0.8708], ["Pr", 0.3059, 0.3826, 0.7351], ["O", 0.4245, 0.516, 0.6283], ["O", 0.7583, 0.4685, 0.337], ["O", 0.0402, 0.8366, 0.2894], ["Pr", 0.156, 0.6739, 0.229], ["Pr", 0.3857, 0.6162, 0.4474], ["O", 0.6499, 0.1416, 0.1166], ["O", 0.194, 0.9391, 0.5995], ["In", 0.2379, 0.1191, 0.6041], ["O", 0.5982, 0.3296, 0.5332], ["In", 0.1632, 0.9308, 0.396], ["O", 0.2519, 0.5122, 0.3329], ["O", 0.3193, 0.2884, 0.5549], ["O", 0.8233, 0.3896, 0.838], ["O", 0.7315, 0.9766, 0.422], ["O", 0.0859, 0.4801, 0.5595], ["In", 0.6732, 0.0536, 0.2753], ["In", 0.0236, 0.8657, 0.6521], ["Pr", 0.8323, 0.5866, 0.7972], ["In", 0.6632, 0.6322, 0.3219], ["O", 0.5111, 0.4298, 0.0561], ["In", 0.9548, 0.1201, 0.4864], ["Pr", 0.6247, 0.3504, 0.9019], ["O", 0.9754, 0.082, 0.3121], ["O", 0.6723, 0.2151, 0.3494], ["O", 0.8098, 0.4604, 0.5923], ["Pr", 0.2779, 0.8279, 0.9338], ["In", 0.3042, 0.1392, 0.2529], ["O", 0.8237, 0.1946, 0.5926], ["In", 0.1308, 0.6258, 0.6795], ["O", 0.2655, 0.7073, 0.5903], ["O", 0.6225, 0.5367, 0.7796]]}, "run_times": ["r²SCAN and HSE06 on the channel's crystal in our DFT code (8 atoms): 8 s on 16 vCPUs (Intel Xeon).", "melt, quench and vibrations of the glass with PET-MAD, 6 runs (105 atoms): 1,706 to 2,085 s each on 4 vCPUs (AMD EPYC).", "r²SCAN relaxation of the glass in our DFT code, 6 runs (105 atoms): 216 to 1,090 s each on 16 vCPUs (AMD EPYC, Intel Xeon).", "levels of the glass in our DFT code, once with HSE06 and twice with dielectric-dependent PBE0, 6 runs (105 atoms): 277 to 607 s each on 16 vCPUs (AMD EPYC, Intel Xeon).", "melt and quench of the insulator on the channel with PET-MAD, 10 runs (280 atoms): 683 to 3,486 s each on 16 vCPUs (AMD EPYC, Intel Xeon).", "r²SCAN relaxation of the stack in our DFT code, 10 runs (376 atoms): 367 to 874 s each on 16 vCPUs (AMD EPYC, Intel Xeon)."]}